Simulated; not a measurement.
{"formula": "BaSr2AgCl8", "space_group": "P-1", "property": "band gap", "method": {"name": "HSE06, without phonons or spin–orbit coupling", "program": "dft", "known_error": "We have no test on such magnets, and in our tests on 44 magnetic insulators of 3d metals HSE06 missed the measured gap by 0.7 eV on average."}, "notes": ["Whether the gap is direct is judged in the zone of the magnetic cell, which is twice as large as the crystal's primitive cell and folds its bands.", "The remaining notes are on the crystal's structure and ground state.", "r²SCAN+rVV10 can choose the wrong magnetic order, or give one to a crystal that really has none."], "caution": "The crystal's structure or ground state is in some doubt; see the notes after the results.", "structure": {"cell": {"a": 4.971, "b": 7.015, "c": 9.894, "alpha": 82.7, "beta": 88.28, "gamma": 82.88}, "sites": [["Ag", "1a", 0, 0, 0], ["Ba", "1b", 0, 0, 0.5], ["Sr", "2i", 0.4957, 0.5284, 0.241], ["Cl", "2i", 0.0302, 0.3159, 0.2536], ["Cl", "2i", 0.0439, 0.1863, 0.777], ["Cl", "2i", 0.425, 0.77, 0.9734], ["Cl", "2i", 0.4764, 0.2636, 0.5161]], "relaxed_in": "r²SCAN+rVV10", "starting_structure": "a calculated one from the Alexandria database"}, "values": {"band_gap_eV": 1.6, "gap_type": "indirect, but nearly direct", "least_direct_gap_eV": 1.62, "sizes_of_the_largest_moments_within_atomic_spheres_μB": {"Ag": 0.41, "Cl": 0.13}}, "ground_state": {"method": "r²SCAN+rVV10", "program": "dft", "energy_above_hull_meV_per_atom": 61, "band_gap_eV": 0.67, "magnetic_order": "antiferromagnetic", "kind_of_order_is_decided_in_this_method": false}, "notes_on_the_results": {"notes": ["The remaining notes are on the crystal's structure and ground state.", "The magnetic order is undecided, since the lowest states are too close to rank with confidence.", "The gap depends on the order: in r²SCAN+rVV10 and on the same k-points, another state, with a net moment of 1.0 μB per formula unit, has a gap that is 0.08 eV narrower."]}, "run_times": {"this_property": ["HSE06 single point with band energies (24 atoms, 18 k-points, bands at 7 k-points, spin-polarised): 69 s on 32 vCPUs (Intel Xeon)."]}}